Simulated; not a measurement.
{"formula": "K2SO4", "space_group": "Pnma", "property": "the elastic constants, and the bulk, shear and Young's moduli, in a hybrid", "method": {"name": "small strains in a hybrid, starting from the crystal as relaxed in HSEsol", "program": "dft", "run_in": "HSEsol", "as_run": ["The DFT code strained the relaxed crystal in HSEsol. Its stresses are corrected for a coarse k-mesh by runs of r²SCAN."], "in_general": "The crystal is strained slightly along each independent direction, in the hybrid that relaxed it and its own magnetic order. Each cell's atoms are relaxed on a coarse k-mesh, and r²SCAN's change of stress on a fine one corrects for that, except in a magnetic or correlated insulator, or where a strain nearly closes r²SCAN's gap. The moduli are Hill's means at 0 K. The DFT code relaxes the crystal and each strained cell's atoms, and gives the stresses. Our own scripts combine them and fit the constants."}, "notes": ["The DFT code strained the relaxed crystal in HSEsol. Its stresses are corrected for a coarse k-mesh by runs of r²SCAN."], "structure": {"cell": {"a": 7.408, "b": 5.716, "c": 10.008}, "sites": [["K", "4c", 0.0099, 0.25, 0.2027], ["K", "4c", 0.3282, 0.25, 0.912], ["S", "4c", 0.2688, 0.25, 0.5795], ["O", "4c", 0.2019, 0.25, 0.4404], ["O", "4c", 0.4666, 0.25, 0.5818], ["O", "8d", 0.2, 0.0395, 0.6477]], "relaxed_in": "HSEsol", "starting_structure": "a measured one from the Crystallography Open Database"}, "values": {"bulk_modulus_in_GPa": 32, "shear_modulus_in_GPa": 16, "Young's_modulus_in_GPa": 41}, "notes_on_the_results": {"notes": ["Elastic constants in GPa (atoms relaxed under strains of about 1%, x along a and y in the plane of a and b): C₁₁ = 59.1, C₁₂ = 22.0, C₁₃ = 20.4, C₂₂ = 52.4, C₂₃ = 19.3, C₃₃ = 55.7, C₄₄ = 9.5, C₅₅ = 19.6, C₆₆ = 19.3.", "A polycrystal, by Hill's mean: bulk modulus 32.2 GPa, shear modulus 16.1 GPa, Young's modulus 41.4 GPa, Poisson's ratio 0.29.", "Held at the hybrid's lattice and not its own, and with its atoms relaxed, r²SCAN gives a bulk modulus of 37.4 GPa and a shear modulus of 19.9 GPa."]}, "run_times": {"this_calculation": ["r²SCAN relaxation in a fixed cell for the elastic constants, 7 runs (28 atoms, 54 k-points): from 36 s (5 steps) to 95 s (6 steps) on 16 vCPUs, summing to 7.0 min.", "HSEsol relaxation in a fixed cell for the elastic constants, 6 runs (28 atoms, 8 k-points): from 3.3 min (6 steps) to 6.3 min (7 steps) on 16 vCPUs, summing to 31 min.", "r²SCAN single point for the elastic constants, 6 runs (28 atoms, 8 k-points): 10 to 18 s each on 4 vCPUs, summing to 85 s.", "r²SCAN single point for the elastic constants, 6 runs (28 atoms, 54 k-points): 5 to 13 s each on 16 vCPUs, summing to 52 s.", "Together these used 10 vCPU-hours."]}}